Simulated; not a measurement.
{"formula": "Ag2Sn3Se8", "space_group": "C2/m", "property": "relaxed structure and formation energy", "method": {"name": "r²SCAN+rVV10", "program": "dft"}, "notes": ["A learned potential took the relaxation's first steps, and DFT finished it. No distortion of lower symmetry was looked for, except any that an order of spins or orbitals brings, so the crystal may be unstable against one.", "The values with spin–orbit coupling rest on a further run, with no atom moved. All the others leave it out.", "The hull is built from a list of measured and predicted phases of these elements, in the same method. Most of those were relaxed by a learned potential and then loosely by DFT, which in a few left the potential's cell as it was.", "In our tests the cohesive energies of 22 transition metals missed by 0.4 eV per atom on average, and a compound carries its elements' errors in proportion.", "The states at the Fermi level are averaged over about 0.1 eV.", "A label such as Sn1 counts that element's sites, in the structure's order.", "The formation energy is relative to fcc Ag, grey Sn and trigonal Se.", "Our list of phases has no other structure of this formula, so none was compared."], "values": {"formation_energy_eV_per_atom": -0.248, "energy_above_hull_meV_per_atom": 92, "cohesive_energy_eV_per_atom": 3.2, "band_gap_eV": 0.0, "states_at_fermi_level_per_eV_per_atom": 0.3, "unenhanced_sommerfeld_coefficient_mJ_per_K2_per_mol_of_atoms": 0.71, "density_g_per_cm3": 6.0, "volume_Å3_per_atom": 25.62, "magnetic_order": "none", "formation_energy_with_spin_orbit_eV_per_atom": -0.245, "band_gap_with_spin_orbit_eV": 0.0, "states_at_fermi_level_with_spin_orbit_per_eV_per_atom": 0.31, "dimensions_of_bonding": 3, "is_polar": false, "nearest_neighbours_Å": {"Ag–Se": 2.62, "Sn–Se": 2.63}, "neighbours": {"Ag": "5 Se (2 at 2.62, 2 at 2.67 and 1 at 2.69 Å) [AgSe₅ square pyramid]", "Sn1": "6 Se (2 at 2.70 and 4 at 2.73 Å) [SnSe₆ octahedron, angles 81 to 99°]", "Sn2": "6 Se (2 at 2.63, 2 at 2.74 and 2 at 2.75 Å) [SnSe₆ octahedron, angles 86 to 94°]", "Se1": "3 Sn (1 at 2.70 and 2 at 2.74 Å)", "Se2": "2 Sn at 2.63 Å and 1 Ag at 2.69 Å", "Se3": "2 Ag at 2.62 and 2.67 Å and 2 Sn at 2.73 and 2.75 Å"}, "shortest_distances_of_other_pairs_Å": {"Ag–Sn": 3.74, "Sn–Sn": 3.75}, "lowest_mixture_of_other_formulas": [{"formula": "SnSe2", "space_group": "P-3m1", "share_of_atoms": 0.654, "formation_energy_eV_per_atom": -0.443, "structure_is_from": "the Materials Project"}, {"formula": "Ag8SnSe6", "space_group": "Pmn2_1", "share_of_atoms": 0.192, "formation_energy_eV_per_atom": -0.191, "structure_is_from": "the Materials Project"}, {"formula": "AgSe2", "space_group": "Pa-3", "share_of_atoms": 0.154, "formation_energy_eV_per_atom": -0.088, "structure_is_by_analogy": true}], "energy_above_that_mixture_meV_per_atom": 92}, "structure": {"cell": {"a": 12.834, "b": 7.585, "c": 6.916, "beta": 98.38}, "sites": [["Ag", "4i", 0.2854, 0, 0.9409], ["Sn", "2a", 0, 0, 0], ["Sn", "4h", 0, 0.2525, 0.5], ["Se", "4i", 0.1204, 0, 0.3544], ["Se", "4i", 0.3804, 0, 0.6189], ["Se", "8j", 0.1301, 0.2328, 0.8527]], "relaxed_in": "r²SCAN+rVV10", "before_relaxation": {"source": "a calculated one from the Alexandria database", "space_group": "C2/m", "cell": {"a": 13.128, "b": 7.698, "c": 7.025, "beta": 99.56}, "sites": [["Ag", "4i", 0.2852, 0, 0.9334], ["Sn", "2a", 0, 0, 0], ["Sn", "4h", 0, 0.253, 0.5], ["Se", "4i", 0.1184, 0, 0.3596], ["Se", "4i", 0.3797, 0, 0.6123], ["Se", "8j", 0.1299, 0.2317, 0.8581]]}}, "notes_on_the_results": {"notes": ["Through its 5 Se, Ag shares edges with 2 Ag and 1 Sn, and corners with 8 Sn. Through its 6 Se, Sn1 shares edges with 2 Ag and 4 Sn, and corners with 4 Ag. Through its 6 Se, Sn2 shares edges with 4 Sn, and corners with 6 Ag.", "No lower state came from starting with parallel or opposed spins."], "on_the_method": {"known_error": "On compounds with a large volume per atom in our tests, it missed measured formation enthalpies by 0.06 eV per atom and volumes by 1.7% on average. Its competing phases and elements may have used any of our builds. Put on one zero, their energies agreed within 0.13 meV per atom in nine of ten, but about one magnetic run in fifty ended in another state."}}, "run_times": {"relaxation_and_ground_state": ["The learned potential PET-MAD, first guess at the structure, which DFT may not use (13 atoms): 17 s on 4 vCPUs (AMD EPYC).", "r²SCAN+rVV10 single point (13 atoms, 30 k-points, spin-polarised): 30 s on 4 vCPUs (AMD EPYC).", "r²SCAN+rVV10 single point, 10 runs: from 9 s (13 atoms, 96 k-points, light settings) to 22 s (26 atoms, 48 k-points, spin-polarised, light settings) on 16 vCPUs (AMD EPYC), summing to 2.7 min.", "r²SCAN+rVV10 relaxation (13 atoms, 120 k-points, 6 steps): 19 s on 16 vCPUs (AMD EPYC).", "r²SCAN+rVV10 single point with band energies (13 atoms, 135 k-points, bands at 220 k-points): 27 s on 16 vCPUs (AMD EPYC).", "r²SCAN+rVV10 single point with density of states (13 atoms, 75 k-points, 600-point k-mesh for the density of states): 20 s on 16 vCPUs (AMD EPYC).", "r²SCAN+rVV10+SOC single point with density of states (13 atoms, 75 k-points, 600-point k-mesh for the density of states): 67 s on 16 vCPUs (AMD EPYC).", "Together these used 82 vCPU-minutes."]}}